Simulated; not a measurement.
{"formula": "Ta2MnFeIr2Zn2", "space_group": "P-4m2", "property": "orbital make-up of the electronic states", "method": {"name": "r²SCAN, with Löwdin's projections of the states", "program": "our DFT code", "known_error": "In our tests on 61 crystals, our DFT code and VASP agreed within 0.05 eV on a centre and 1 point on a share nine times in ten, but another choice of orbitals often changes a share by 10 to 60% of itself, and typically moves a centre by 0.1 eV, or by 0.3 for an early metal's d and 0.7 for a metal's p."}, "notes": ["Our DFT code projects the states on free atoms' orbitals, made orthogonal by Löwdin's method, and our own script averages over energy, so counts and shares are approximate.", "A shell's centre is the mean energy of the middle 80% of its filled states, over all its element's atoms, and its marks are the means around their 10% and 90% points. Its count includes its share of the bonds, so a formally empty shell has one too.", "In our tests against measurement (in arXiv:1505.05245 and arXiv:2007.11150), r²SCAN put the d states of Zn and Cd 1.6 to 3.2 eV too high.", "Energies are from the Fermi level, and states are counted down to −12 eV, or −17 for Ta 5d and Zn 3d. A shell may have gaps between its marks, so its centre is a mean and needn't be a level. Weight in a distant band can pull a mark far out, and the centre too.", "Densities of states are of both spins, and are converged to about 5%, except beside narrow peaks and in dips. Those at the Fermi level are averaged over about 0.1 eV, so beside a steep edge they take in its tail.", "The rest of the states lies in shells that aren't named, such as most elements' outer s, or in no orbital, as between the atoms. Most metals' empty p shells aren't projected on, so their neighbours' counts and shares take in part of that weight.", "These states are calculated without spin–orbit coupling, which would split Ir 5d and Ta 5d.", "The remaining notes are on the crystal's structure and ground state.", "r²SCAN puts the magnetic metals Cr, Fe and Co too low in energy beside many of their compounds, so one that has been made can seem unstable, most of all where that element is among its competing phases.", "r²SCAN can give a metal moments that are too large, or that the real one lacks, and can choose the wrong order."], "values": {"filled_shells": {"Ta 5d": {"electrons_per_atom": 4.2, "centre_eV": -3.0, "lower_mark_eV": -5.9, "upper_mark_eV": -0.7}, "Mn 3d": {"electrons_per_atom": 5.7, "centre_eV": -3.0, "lower_mark_eV": -4.7, "upper_mark_eV": -0.9}, "Fe 3d": {"electrons_per_atom": 6.9, "centre_eV": -2.07, "lower_mark_eV": -4.1, "upper_mark_eV": -0.4}, "Ir 5d": {"electrons_per_atom": 8.0, "centre_eV": -3.48, "lower_mark_eV": -5.6, "upper_mark_eV": -1.6}, "Zn 3d": {"electrons_per_atom": 9.9, "centre_eV": -7.34, "lower_mark_eV": -7.5, "upper_mark_eV": -6.5}}, "states_at_the_fermi_level_per_eV_per_atom": 0.53, "mean_states_per_eV_per_atom_in_ranges_from_the_fermi_level": {"−1.5 to 0 eV": 0.74, "−0.3 to 0 eV": 0.68, "0 to 0.3 eV": 0.42, "0 to 1.5 eV": 0.44}, "shares_at_the_fermi_level_percent": {"Fe 3d": 35, "Ta 5d": 20, "Ir 5d": 14, "Mn 3d": 14, "Zn 3d": 1, "the rest": 17}, "states_at_the_fermi_level_per_eV_per_atom_of_its_element": {"Ta 5d": 0.41, "Mn 3d": 0.58, "Fe 3d": 1.48, "Ir 5d": 0.31, "Zn 3d": 0.013}}, "structure": {"cell": {"a": 4.307, "c": 6.277}, "sites": [["Ta", "2g", 0, 0.5, 0.2605], ["Mn", "1a", 0, 0, 0], ["Fe", "1c", 0.5, 0.5, 0.5], ["Ir", "1b", 0.5, 0.5, 0], ["Ir", "1d", 0, 0, 0.5], ["Zn", "2g", 0, 0.5, 0.7465]], "relaxed_in": "r²SCAN", "starting_structure": "a calculated one from the Open Quantum Materials Database"}, "ground_state": {"method": "r²SCAN", "program": "our DFT code", "energy_above_hull_meV_per_atom": 54, "magnetic_order": "ferrimagnetic"}, "notes_on_the_results": {"notes": ["Within 1.5 eV of the Fermi level the density of states, per eV and atom and averaged over about 0.1 eV, is highest (0.92) at −1.20 eV. Within 1.5 eV of the Fermi level it is lowest (0.36) at +1.20 eV."]}, "run_times": {"this_property": ["Our DFT code, r²SCAN single point with density of states (8 atoms, 384 k-points, 2,475-point k-mesh for the density of states, spin-polarised): 63 s on 16 vCPUs (AMD EPYC)."]}}